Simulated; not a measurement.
{"formula": "Ta3N5", "space_group": "Cmcm", "property": "relaxed structure and ground state", "method": {"name": "revPBE", "program": "dft", "in_general": "The crystal is relaxed with density functional theory in a plane-wave PAW code, using revPBE, a GGA functional, with spin. DFT starts from a learned potential's guess (PET-MAD or PET-OMat) where that lies near the starting structure, and from the starting structure too where the guess goes far. A few collinear magnetic orders are tried wherever a moment survives, and the relaxation keeps the starting symmetry unless such an order lowers it. All this is at 0 K, for perfectly ordered crystals, without zero-point energy, spin–orbit coupling, a Hubbard U or long-range dispersion forces."}, "values": {"volume_Å3_per_atom": 13.13, "density_g_per_cm3": 9.69, "formation_energy_eV_per_atom": -0.903, "band_gap_eV": 1.27, "least_direct_gap_eV": 1.5, "magnetic_order": "none"}, "structure": {"cell": {"a": 3.915, "b": 10.342, "c": 10.38}, "sites": [["Ta", "4c", 0, 0.1977, 0.25], ["Ta", "8f", 0, 0.1333, 0.5593], ["N", "4c", 0, 0.7629, 0.25], ["N", "8f", 0, 0.0469, 0.1191], ["N", "8f", 0, 0.3087, 0.0741]], "relaxed_in": "revPBE", "starting_structure": "a measured one from the Crystallography Open Database", "before_relaxation": {"space_group": "Cmcm", "cell": {"a": 3.886, "b": 10.212, "c": 10.262}, "sites": [["Ta", "4c", 0, 0.1971, 0.25], ["Ta", "8f", 0, 0.1346, 0.5591], ["N", "4c", 0, 0.7632, 0.25], ["N", "8f", 0, 0.047, 0.1195], ["N", "8f", 0, 0.3086, 0.0738]]}}, "measured": ["Measured at 16 K: a = 3.886 Å, b = 10.212 Å and c = 10.262 Å (Acta Crystallographica C 47, 2291, 1991; COD 1005006). The relaxed volume is 3.2% larger. In the measured cell, the relaxed fractional coordinates put every atom within 0.02 Å of its measured place."], "notes_on_the_results": {"notes": ["Relaxed Ta₃N₅: space group Cmcm, 16 atoms in the primitive cell, 13.13 Å³ per atom, 9.69 g/cm³", "Neighbours: Ta1 has 6 N (4 at 2.07 and 2 at 2.16 Å) and 6 Ta (2 at 3.28 and 4 at 3.29 Å). Ta2 has 6 N at 1.96 to 2.28 Å and 6 Ta at 3.02 to 3.34 Å. N1 has 4 Ta (2 at 2.07 and 2 at 2.25 Å). N2 has 3 Ta (1 at 1.96, 1 at 2.06 and 1 at 2.07 Å). N3 has 4 Ta (2 at 2.05, 1 at 2.16 and 1 at 2.28 Å).", "Formation energy: −0.903 eV per atom, from bcc Ta (space group Im-3m) and N₂ molecules.", "Magnetism: no moments survive from a start with parallel spins.", "Band gap (revPBE): 1.27 eV, indirect, from a point near k = (0.29, 0, 0) to the zone-boundary point k = (0, 1, 0). The least direct gap is 1.50 eV, at a point near k = (0, 0.5, 0). Here k is in the reciprocal axes of the conventional cell."]}, "run_times": {"this_calculation": ["revPBE single point, 2 runs (16 atoms): 9 s (48 k-points, spin-polarised) and 11 s (180 k-points) on 4 vCPUs (Intel Xeon).", "revPBE relaxation (16 atoms, 48 k-points, 7 steps): 11 s on 4 vCPUs (AMD EPYC).", "revPBE single point with band energies, 3 runs (16 atoms, 48 k-points): from 6 s (bands at 10 k-points) to 13 s (bands at 82 k-points) on 4 vCPUs (AMD EPYC), summing to 26 s.", "Together these used 3.8 vCPU-minutes."]}}